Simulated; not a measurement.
{"formula": "Sr3Al2Ge4", "space_group": "C2/m", "property": "Seebeck coefficient against doping and temperature", "of": {"carriers": "electrons"}, "method": {"name": "Boltzmann equation at a constant relaxation time, on r²SCAN's bands with spin–orbit coupling", "program": "The DFT code and BoltzTraP2 26.3.1", "known_error": "In our tests on six undoped semimetals at 300 K, it had the wrong sign in four, and missed the measured coefficients by 9 to 177 μV/K. In later tests with the DFT code on ScAs and WSi₂, whose bands overlap by over 1 eV, it had the right signs, and missed their small coefficients by up to 7 μV/K. Our only test on a doped crystal whose bands overlap by over 0.1 eV in r²SCAN was Cu₃SbSe₄, which is really a semiconductor, and there it missed measured coefficients by up to 340 μV/K."}, "notes": ["BoltzTraP2 interpolated the bands from 574 k-points that symmetry leaves distinct, and misses further points near the edges by about 1 meV.", "Each mass is that of one parabolic band with as many electrons and the same conductivity or Seebeck coefficient. Those are of the electrons alone, and count the undoped crystal's own among them.", "The values without an axis are for grains of all orientations side by side. In so low a symmetry the axes are the conductivity's principal ones, which are found anew at each doping and temperature.", "While one sign of carrier conducts, the coefficient depends on how the relaxation time changes with energy, and not on its length. The second set of values has scattering in proportion to the density of states, which in doped crystals missed measurements by more, nearly always falling short, and sometimes had the wrong sign. Among undoped semimetals it had the measured sign in CoSi, NbP, NbAs, TaAs and ScAs, but on r²SCAN's bands not in Fe₂VAl.", "Doping only moves the Fermi level in the static crystal's bands, which is crude at 10²¹ per cm³. Phonon drag and polarons are left out, and whether the crystal can be so doped or so heated isn't calculated."], "caution": "Some of these results are doubtful; see the notes after them.", "values": {"net_doping_per_cm3": [1e+18, 1e+19, 1e+20, 1e+21], "seebeck_coefficient_microvolt_per_K": {"300 K": [1, -18, -56, -49], "600 K": [-7, -20, -89, -82], "900 K": [-17, -26, -94, -107]}, "seebeck_coefficient_with_scattering_by_density_of_states_microvolt_per_K": {"300 K": [0, -6, -25, -4], "600 K": [-20, -22, -31, 12], "900 K": [-23, -24, -27, 11]}, "seebeck_coefficient_by_axis_microvolt_per_K": {"best conducting": {"300 K": [-1, -19, -67, -49], "600 K": [-43, -55, -105, -82], "900 K": [-75, -82, -127, -108]}, "second": {"300 K": [26, 5, -49, -42], "600 K": [63, 48, -75, -73], "900 K": [78, 69, -42, -99]}, "third": {"300 K": [-48, -62, -36, -61], "600 K": [-48, -58, -60, -94], "900 K": [-52, -58, -79, -112]}}, "conductivity_over_relaxation_time_1e18_per_ohm_m_s": {"300 K": [4.3, 4.4, 10, 59], "600 K": [6.7, 6.8, 10, 57], "900 K": [10, 10, 12, 54]}, "conductivity_over_relaxation_time_by_axis_1e18_per_ohm_m_s": {"best conducting": {"300 K": [6.5, 6.6, 17, 100], "600 K": [9.7, 10, 17, 100], "900 K": [14, 15, 20, 96]}, "second": {"300 K": [4.5, 4.4, 8.4, 43], "600 K": [7.1, 6.9, 8.5, 41], "900 K": [11, 10, 10, 38]}, "third": {"300 K": [2.0, 2.3, 5.8, 32], "600 K": [3.4, 3.6, 5.7, 30], "900 K": [5.3, 5.4, 6.8, 28]}}, "undoped_seebeck_coefficient_microvolt_per_K": {"300 K": 3, "600 K": -5, "900 K": -16}, "undoped_seebeck_coefficient_with_scattering_by_density_of_states_microvolt_per_K": {"300 K": 0, "600 K": -20, "900 K": -23}, "undoped_seebeck_coefficient_by_axis_microvolt_per_K": {"best conducting": {"300 K": 1, "600 K": -42, "900 K": -74}, "second": {"300 K": 28, "600 K": 64, "900 K": 79}, "third": {"300 K": -46, "600 K": -47, "900 K": -52}}, "undoped_conductivity_over_relaxation_time_1e18_per_ohm_m_s": {"300 K": 4.4, "600 K": 6.7, "900 K": 10}, "undoped_conductivity_over_relaxation_time_by_axis_1e18_per_ohm_m_s": {"best conducting": {"300 K": 6.5, "600 K": 9.7, "900 K": 14}, "second": {"300 K": 4.6, "600 K": 7.1, "900 K": 11}, "third": {"300 K": 2.0, "600 K": 3.4, "900 K": 5.3}}, "undoped_carriers_of_each_sign_per_cm3": {"300 K": 1.4e+19, "600 K": 3.2e+19, "900 K": 6.3e+19}, "fermi_level_above_the_conduction_band_bottom_eV": {"300 K": [0.05, 0.06, 0.17, 0.46], "600 K": [0.05, 0.06, 0.16, 0.44], "900 K": [0.06, 0.07, 0.13, 0.41]}, "conductivity_mass_in_electron_masses": {"300 K": [0.22, 0.23, 0.28, 0.48], "600 K": [0.27, 0.27, 0.31, 0.49], "900 K": [0.33, 0.33, 0.35, 0.52]}, "seebeck_mass_in_electron_masses": {"300 K": [0.39, 0.4, 0.44, 1.7], "600 K": [0.45, 0.45, 0.49, 1.4], "900 K": [0.58, 0.58, 0.65, 1.3]}, "highest_power_factor_over_relaxation_time_1e10_W_per_m_K2_s": {"300 K": 14, "600 K": 38, "900 K": 62}, "doping_at_that_power_factor_per_cm3": {"300 K": 1e+21, "600 K": 1e+21, "900 K": 1e+21}, "seebeck_coefficient_at_that_power_factor_microvolt_per_K": {"300 K": -49, "600 K": -82, "900 K": -107}, "overlap_of_these_bands_eV": 0.12}, "structure": {"cell": {"a": 12.732, "b": 4.176, "c": 8.881, "beta": 110.5}, "sites": [["Sr", "2a", 0, 0, 0], ["Sr", "4i", 0.3951, 0, 0.3137], ["Al", "4i", 0.2946, 0, 0.6492], ["Ge", "4i", 0.1077, 0, 0.3912], ["Ge", "4i", 0.2882, 0, 0.9444]], "relaxed_in": "r²SCAN", "starting_structure": "a calculated one from the Materials Project"}, "ground_state": {"method": "r²SCAN", "program": "dft", "energy_above_hull_meV_per_atom": 0, "magnetic_order": "none"}, "notes_on_the_results": {"notes": ["The undoped crystal's own electrons and holes change the coefficient by 10 μV/K or more up to 10¹⁹ per cm³ at 300 K, up to 10²⁰ at 600 K and up to 10²⁰ at 900 K, and the second set's often at heavier doping and lower temperature too. Those values, of which some even have their sign reversed, hang on the overlap, and on giving electrons and holes the same relaxation time. r²SCAN can close a real gap. HSE06 gives these bands no gap.", "The bands have an overlap of 0.12 eV, against an overlap of 0.13 eV without spin–orbit coupling. A narrow gap or an overlap can change much with the method, and these results with it.", "Within 0.3 eV of their bottom, the conduction bands have minima at a point near k = (0.75, 0, −0.02) (2 valleys). Here k is in the reciprocal axes of the conventional cell. Valleys with a barrier of under 15 meV between them count as one.", "If the real crystal has a gap, even HSE06 may leave it too narrow or closed, since the structure was relaxed without one, which can move the bonds that set it.", "The undoped values hang on the overlap, and the coefficient above all on the assumption that electrons and holes have the same relaxation time.", "The highest power factor is sought among the dopings of 10¹⁷ to 10²¹ per cm³ that give the coefficient the carriers' own sign, and leave the Fermi level within 0.5 eV of the overlap. At 300, 600 and 900 K it is still rising at one of those limits. At 300 and 600 K its coefficient is under 100 μV/K in size, so the carriers' own conduction of heat would leave a poor thermoelectric.", "The remaining notes are on the crystal's structure and ground state.", "The ground state's bands, in r²SCAN, touch or overlap only slightly, and that functional can close a real gap."]}, "run_times": {"this_property": ["r²SCAN+SOC single point with band energies, 4 runs (9 atoms, 108 k-points): from 15 s (bands at 58 k-points) to 59 s (bands at 257 k-points) on 16 vCPUs (AMD EPYC), summing to 2.5 min.", "BoltzTraP2, band interpolation and Boltzmann transport (9 atoms, 8 bands, 574 irreducible k-points): 47 s on 4 vCPUs (AMD EPYC).", "BoltzTraP2, band interpolation and search for valleys (9 atoms, 8 bands, 574 irreducible k-points): 35 s on 4 vCPUs (AMD EPYC).", "Together these used 45 vCPU-minutes."]}}